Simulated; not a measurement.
{"formula": "Ca6SnGe2", "space_group": "Immm", "property": "Mössbauer parameters", "of": {"nucleus": "119Sn"}, "method": {"name": "r²SCAN", "program": "dft", "known_error": "In our tests its isomer shifts missed 27 measured ones by 0.12 mm/s on average, and its splittings were typically a quarter off, and too large for tin(II)."}, "notes": ["The parameters are for atoms at rest. Velocities are for the γ ray of 23.87 keV. The splitting has the sign of eQVzz, for the excited level's tabulated quadrupole moment Q of −132 mb (Stone, IAEA, INDC(NDS)-0833, 2021). A site's number counts its element's sites in the structure's order.", "The hyperfine field rests on the calculated magnetic order, leaves out its orbital and dipolar parts, and isn't given as a value. At Sb in Pd₂MnSb it was 15% too large (Phys. Rev. C 13, OSTI 7362589).", "The isomer shift is against CaSnO₃ or SnO₂, from the density at the nucleus by a straight line that is fitted to the measured shifts of 27 sites. How well it ranks similar crystals hasn't been tested.", "Spin–orbit coupling is left out, which can move the gradients at and beside Sn. In our tests it moved some heavy elements' by next to nothing, and Bi's in Bi₂Se₃ by over half.", "The gradients are those of the magnetic state, whose order, uneven filling of the orbitals or slight distortion can give a site a gradient or an asymmetry that the structure's symmetry forbids."], "caution": "The crystal's structure or ground state is in some doubt; see the notes after the results.", "values": {"sites": {"Sn1": {"isomer_shift_mm_per_s": 2.02, "quadrupole_splitting_mm_per_s": -1.44, "Vzz_1e21_V_per_m2": 17.1, "asymmetry": 0.33, "Vzz_axis": "along b (towards a neighbouring Ge)", "contact_hyperfine_field_T": null}, "Sn2": {"isomer_shift_mm_per_s": 1.81, "quadrupole_splitting_mm_per_s": 0.37, "Vzz_1e21_V_per_m2": -4.36, "asymmetry": 0.47, "Vzz_axis": "along c", "contact_hyperfine_field_T": null}}, "mean_isomer_shift_mm_per_s": 1.92}, "structure": {"cell": {"a": 9.78, "b": 10.096, "c": 10.855}, "sites": [["Ca", "8l", 0, 0.1997, 0.2433], ["Ca", "8m", 0.3121, 0, 0.3335], ["Ca", "8n", 0.2797, 0.1798, 0], ["Sn", "2a", 0, 0, 0], ["Sn", "2c", 0.5, 0.5, 0], ["Ge", "4g", 0, 0.3348, 0], ["Ge", "4j", 0.5, 0, 0.1186]], "relaxed_in": "r²SCAN", "starting_structure": "a calculated one from the Alexandria database"}, "ground_state": {"method": "r²SCAN", "program": "dft", "energy_above_hull_meV_per_atom": 93, "magnetic_order": "ferromagnetic", "kind_of_order_is_decided_in_this_method": false}, "notes_on_the_results": {"notes": ["At Sn1, a coarser mesh of k-points changes the quadrupole splitting by 0.14 mm/s.", "At Sn1 the calculation gives a contact hyperfine field of +1.1 T, counted as positive along the crystal's net spin moment.", "At Sn2 the calculation gives a contact hyperfine field of +3.2 T, counted as positive along the crystal's net spin moment.", "By Löwdin's projections, Sn1's valence shell holds 1.49 s and 3.37 p electrons, of which the p orbital along the axis of Vzz holds 0.90 electrons, and the two across it 1.24 each on average; Sn2's valence shell holds 1.49 s and 3.69 p electrons, of which the p orbital along the axis of Vzz holds 1.26 electrons, and the two across it 1.22 each on average. These counts move charge from anions to cations, so they compare only between sites with like neighbours, and to about 0.03 electron. In our tests such counts followed large changes of a gradient, but not always those of about 10%. In a few test crystals an s electron was worth about +3.6 mm/s of shift, and a p electron −0.4.", "The remaining notes are on the crystal's structure and ground state.", "The magnetic order is undecided, since a rougher run with opposed spins, which are slight within the atomic spheres, ended near or below parallel spins and wasn't followed up. DFT often gives a metal weak moments that the real one lacks, so this one's may not be real."]}, "run_times": {"this_property": ["r²SCAN single point with electric field gradients, 2 runs (18 atoms, spin-polarised): 74 s (7×7×7 k-mesh) and 1.8 min (192 k-points) on 16 vCPUs.", "r²SCAN single point (18 atoms, 192 k-points, spin-polarised): 2.3 min on 16 vCPUs (Intel Xeon).", "Together these used 85 vCPU-minutes."]}}